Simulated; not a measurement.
{"material": "amorphous Al₇₀Zr₂₄Si₆ oxynitride with 50% N", "nominal_atomic_percent": {"Al": 30.17, "N": 28.45, "O": 28.45, "Si": 2.59, "Zr": 10.34}, "how_its_cells_were_made": "The learned potential PET-MAD-S 1.6 cooled 6 melts of about 101 atoms (starting temperature 3400 to 4100 K) at 76 to 89 K/ps, with its pressure corrected to DFT's, to 45% of their starting temperature, and then to 300 K in a few ps. VASP, in r²SCAN+rVV10 without spin, then relaxed each glass's atoms and volume at 0 K. Springs kept the hot anions from pairing. So fast a quench leaves more disorder than a real glass has, and the composition may really crystallise or unmix.", "cell": "Number 6 of 6. One cell's values scatter about the glass's.", "atoms_in_the_cell": {"Al": 29, "N": 29, "O": 28, "Si": 3, "Zr": 11}, "structure": {"method": "A learned potential's quench, last relaxed in r²SCAN+rVV10 by our DFT code.", "cubic_cell_side_angstrom": 10.411, "positions_angstrom": {"Al": [[3.5, 9.07, 10.29], [1.02, 9.88, 8.37], [8.64, 6.75, 4.13], [0.56, 4.91, 6.53], [6.17, 0.45, 10.36], [1.65, 1.87, 2.84], [5.9, 5.4, 7.79], [5.65, 7.92, 9.67], [0.26, 6.7, 8.83], [9.74, 1.04, 0.52], [2.9, 9.86, 5.59], [0.27, 4.73, 3.96], [8.97, 2.42, 5.26], [1.08, 1.8, 6.05], [5.01, 1.89, 2.07], [3.31, 1.68, 7.42], [8.61, 6.34, 6.88], [0.54, 7.91, 5.93], [6.32, 2.51, 7.46], [1.58, 9.69, 1.24], [7.15, 3.0, 10.14], [5.29, 6.47, 2.64], [5.27, 9.86, 7.72], [10.39, 6.91, 1.45], [7.98, 6.19, 9.94], [8.05, 8.8, 8.53], [4.61, 9.64, 2.88], [7.54, 1.16, 2.62], [8.25, 9.51, 5.57]], "N": [[1.15, 6.19, 0.09], [4.72, 6.19, 6.54], [3.28, 9.24, 1.72], [0.14, 4.91, 8.25], [4.91, 9.79, 9.52], [5.05, 1.16, 7.13], [8.2, 2.06, 1.15], [10.0, 6.22, 5.52], [6.5, 9.7, 5.08], [6.22, 2.36, 3.37], [9.8, 1.81, 6.8], [3.68, 7.35, 9.46], [9.91, 0.25, 9.22], [4.62, 4.81, 3.6], [6.04, 0.06, 1.92], [0.72, 0.75, 1.78], [3.28, 4.5, 0.0], [7.49, 1.73, 8.77], [5.38, 2.31, 0.31], [8.04, 4.56, 0.23], [2.19, 8.18, 5.18], [3.9, 0.26, 4.26], [5.54, 3.81, 8.58], [6.86, 6.28, 3.8], [8.87, 7.12, 8.56], [2.04, 0.39, 7.02], [1.03, 8.03, 7.76], [3.49, 6.4, 1.75], [0.76, 8.34, 2.27]], "O": [[7.97, 7.68, 5.83], [3.3, 2.37, 2.32], [2.18, 5.59, 6.69], [7.31, 9.23, 10.1], [1.98, 5.52, 3.92], [8.73, 3.71, 3.88], [4.72, 7.95, 3.64], [5.92, 7.46, 1.16], [6.36, 6.35, 9.24], [8.3, 10.05, 7.29], [0.12, 2.88, 0.18], [1.88, 9.63, 9.92], [9.8, 5.81, 2.77], [2.6, 2.88, 6.28], [8.64, 0.92, 4.12], [0.36, 3.61, 5.35], [8.77, 7.24, 0.81], [10.02, 9.31, 5.37], [4.18, 8.95, 6.62], [1.08, 1.13, 4.36], [3.04, 2.5, 8.99], [5.17, 3.47, 5.84], [0.95, 3.56, 2.69], [8.8, 10.2, 1.75], [8.67, 8.39, 3.44], [7.32, 2.52, 5.91], [6.36, 8.44, 7.83], [7.32, 5.19, 6.71]], "Si": [[4.37, 3.31, 9.7], [2.96, 6.22, 0.14], [8.94, 1.05, 8.04]], "Zr": [[5.92, 7.73, 5.45], [3.0, 4.48, 2.39], [3.62, 4.66, 5.52], [10.15, 10.0, 3.37], [3.08, 7.34, 7.3], [1.33, 3.9, 9.49], [9.21, 3.73, 1.61], [2.51, 7.66, 3.19], [6.58, 4.15, 4.47], [7.52, 8.61, 1.74], [5.56, 1.11, 5.04]]}}, "density": {"method": "The volume that VASP's r²SCAN+rVV10 gave after the learned potential's quench.", "known_error": "It was 4% from the measured density (root mean square) in 45 oxide glasses and dense films.", "g_per_cm3": 4.01}, "thermal_conductivity": {"method": "Calculated by the harmonic theory of Allen and Feldman, in r²SCAN+rVV10 without spin, by our plane-wave PAW DFT code. That relaxed the cell's atoms again at its volume, to 0.003 eV/Å, and found its force constants by perturbation theory, at 500 eV and Γ. They were interpolated to 4×4×4 wavevectors, with the long-ranged forces of the Born charges. A mode's diffusivity sums its couplings to the others by the heat flux, and we gave that sum's delta function a Gaussian's standard deviation of 1.5 meV, which is four spacings of the lower half of the modes. The modes have Bose–Einstein statistics, and the structure is frozen at every temperature. Anharmonicity, the long free paths of sound waves, any electrons' heat and a film's interfaces are left out.", "known_error": "It usually reads low, and it failed its check on films. For about 55 bulk oxide glasses at room temperature, it gave a median 0.8 of the measured value, and 0.65 to 1.1 for eight in ten. About a quarter of those were measured as diffusivities, which we multiplied by our own heat capacities. For 19 oxide and nitride films the median was 0.8 too, but that range was 0.5 to 1.6, and it predicted the changes between one laboratory's films no better than assuming none. In–Zn and In–Ga–Zn oxides read 0.45 to 0.75, and no oxide of Hf or Zr could be checked. Other temperatures are nearly unchecked, and the cold values can be much lower still, as Si₃N₄'s was at 100 K.", "at_300_k_w_per_m_k": 1.22, "along_x_y_and_z_at_300_k_w_per_m_k": [1.27, 1.16, 1.22], "by_temperature_w_per_m_k": {"100 K": 0.48, "150 K": 0.749, "200 K": 0.955, "250 K": 1.11, "300 K": 1.22, "400 K": 1.36, "500 K": 1.44, "600 K": 1.49}}, "dielectric_response": {"method": "Perturbation theory in r²SCAN+rVV10 by our DFT code, on a shifted 2×2×2 mesh, with the ions' part from the harmonic modes at Γ. One soft mode can dominate that part in a cell.", "known_error": "These weren't themselves checked against measurements. In 356 oxide cells both constants were a median 2% above those of a method in VASP, whose static constant erred by about 25% against measured oxides. That one was 1.6 to 1.8 times too high for five of nine films with much La or Zr, and only 0.4 to 0.6 of the four highest measured constants, those of Nb₂O₅, SrTa₂O₆, LaLuO₃ and a bismuth borate.", "electronic_dielectric_constant": 4.49, "static_dielectric_constant": 16.5, "mean_born_charges_e": {"Al": 2.83, "N": -2.65, "O": -2.31, "Si": 3.17, "Zr": 4.53}}, "run_times": ["r²SCAN+rVV10 relaxation, perturbation theory with a field and Allen–Feldman sums in our DFT code (100 atoms): 354 s on 16 vCPUs (AMD EPYC)."]}